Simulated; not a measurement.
{"property": "XPS core-level shifts at a defect", "host": "monoclinic ZrO₂", "formula": "ZrO2", "space_group": "P2_1/c", "defect": "Sr on a site of Zr next to a vacancy of O", "symbol": "Sr_Zr–v_O(-2)", "charge": -2, "series": ["Core-level shifts of Sr in monoclinic ZrO₂", "Core-level shifts of the host's atoms around a guest on a site of Zr next to a vacancy of O in monoclinic ZrO₂"], "method": "Every value is calculated by DFT, and not measured, in the plane-wave PAW program VASP 6.6.1. The cell has 144 sites, on a lattice from r²SCAN in our DFT code, with one mean-value k-point, a cutoff of 410 eV and the PAW files O, Sr_sv and Zr_sv. The start is the lowest state of this charge in an earlier search of many sites, shapes and spins, in r²SCAN and HSE06. Its relaxation is in the meta-GGA r²SCAN, as a closed shell. That state's bonds, charges and core levels are used to choose at most three atoms, within 5.5 Å of the defect. On that structure, r²SCAN, the screened hybrid HSE06 and the GGA PBEsol give each one's binding energy as the difference of two total energies (ΔSCF), without and with a whole core hole. Its electron leaves the cell, the valence electrons relax, and the atoms and the other core electrons are held. The hole has no spin, and there is no spin–orbit coupling. Such an energy holds a constant of the PAW file, so only its shift is given, from a reference in the same supercell. Our own code aligns each cell with the perfect one by its far atoms' core levels, and takes out the potential of a charged defect's images, as Kumagai and Oba's point charges (Phys. Rev. B 89, 195205) in the crystal's calculated static permittivity. Bader charges are from critic2, with the smooth valence density summed in the whole density's basins, so they can differ from all-electron ones. The warm-ups start from neutral atoms' density, which in a charged cell draws a harmless warning from VASP's mixer (BRMIX).", "definitions": "A positive shift is to a higher binding energy. It's that between two peaks of one sample, with one Fermi level, in the limit of few defects. A defect that moves the Fermi level also moves all the peaks together, which isn't counted. A charged defect's own potential is counted, with no screening by free carriers or by a nearby defect of the other sign. The initial-state part is from the Kohn–Sham core level in the ground state, and the screening part is the rest, which is negative where the electrons screen the hole better than at the reference. The final state is the one that an SCF with a closed shell reached, and there are no satellites, widths or intensities. Few atoms lie beside a dilute defect, so a shift doesn't show that its peak could be seen. A small v is a vacancy.", "lab_check": "This method missed its lab check, whose mark was a mean miss of 25%. On 36 shifts of a host's atom with one or two known bonds changed, r²SCAN's mean miss was 0.63 eV, or 56% of the measured shifts' mean size (59% in HSE06 and 52% in PBEsol). Of the 34 that were measured at 0.3 eV or more, it gave 33 the right sign and 1 almost no shift, but it gave the smaller shift of Si–H in silicon the wrong sign. All are lines of O, C, Si, Ge or As, so no metal's line was checked, and none was measured at a lone defect in a bulk crystal. They are of the same bond at a surface, at an interface or in a film, where its strain, screening and charge differ. Our shift was too large in 13 of the 14 where our defect was charged (mostly O–H), and too small in 15 of the 22 where it was neutral. On 6 shifts between two forms of a guest, mostly in heavily doped or implanted samples, r²SCAN's mean miss was 2.55 eV (89%), with every sign right. Most of that miss is from two shifts in SiO₂ between forms of opposite charge, which it made about 2.5 times too large.", "known_error": "In our tests in r²SCAN, a cell about twice as large moved 35 shifts at 16 charged defects by a mean 0.02 eV (1.5% of their mean size) and at most 0.08, and 12 shifts at 6 neutral ones by a mean 0.04 eV (6%) and at most 0.15, at a deep defect in silicon. A cutoff of 600 eV with harder PAW files for the light elements moved 20 shifts by a mean 0.01 eV (0.7%). Like atoms' core levels in the perfect cells differ by up to 0.04 eV, and mostly by under 0.01, so a shift of under 0.1 eV means little. Searching 61 defects again, with three times the random moves, found a lower state at 7 of their 183 stable charges (4%).", "notes": ["Any electrons in the empty site are counted in its neighbours' Bader charges, and can be shared out unevenly among like atoms, so only their sum is reliable."], "lines": [{"line": "Sr 3d", "atom": "Sr1", "which": "the defect's own Sr", "neighbours_in_r²SCAN": "6 O at 2.30 to 2.56 Å", "Bader_charge_in_r²SCAN_e": 1.52, "against": "the line of Sr_Zr(-2) in the same crystal", "shift_eV": {"r²SCAN": 0.15, "HSE06": 0.12, "PBEsol": 0.16}, "agreement_between_methods": "The three methods agree on the sign. They span 0.04 eV, or 28% of their mean size.", "parts_in_r²SCAN_eV": {"initial_state": 0.43, "screening": -0.28}, "alignment_and_images_included_in_r²SCAN_eV": -0.03, "reference_sites_in_r²SCAN": [{"neighbours": "7 O at 2.28 to 2.47 Å", "Bader_charge_e": 1.58}]}, {"line": "O 1s", "atom": "O4", "which": "the O whose bonds the defect changes most, or one of several such, which is on or near a site of its own, 2.3 Å from the nearest part of the defect", "neighbours_in_r²SCAN": "2 Zr at 1.96 to 2.06 Å and 1 Sr at 2.30 Å", "Bader_charge_in_r²SCAN_e": -1.29, "against": "the line of O on the same kind of site in the perfect crystal", "shift_eV": {"r²SCAN": -0.9, "HSE06": -0.95, "PBEsol": -0.86}, "shift_from_the_mean_line_of_all_its_sites_eV": {"r²SCAN": -1.12, "HSE06": -1.2, "PBEsol": -1.08}, "agreement_between_methods": "The three methods agree on the sign. They span 0.09 eV, or 10% of their mean size.", "parts_in_r²SCAN_eV": {"initial_state": -0.93, "screening": 0.03}, "alignment_and_images_included_in_r²SCAN_eV": -0.39, "reference_sites_in_r²SCAN": [{"share": 0.5, "neighbours": "4 Zr at 2.15 to 2.27 Å", "Bader_charge_e": -1.36, "shift_from_the_mean_eV": 0.22}, {"is_this_atom's": true, "share": 0.5, "neighbours": "3 Zr at 2.05 to 2.16 Å", "Bader_charge_e": -1.3, "shift_from_the_mean_eV": -0.22}]}, {"line": "Zr 3d", "atom": "Zr2", "which": "the Zr whose bonds the defect changes most, or one of several such, which is on or near a site of its own, 2.0 Å from the nearest part of the defect", "neighbours_in_r²SCAN": "6 O at 2.09 to 2.38 Å", "Bader_charge_in_r²SCAN_e": 2.02, "against": "the line of Zr in the perfect crystal", "note": "With the hole the lowest empty level lies only 0.18 eV in PBEsol above the highest filled one, at this k-point. So some charge may have fallen towards that hole, or another final state may lie close by, and this shift is less sure.", "shift_eV": {"r²SCAN": -1.44, "HSE06": -1.63, "PBEsol": -1.2}, "agreement_between_methods": "The three methods agree on the sign. They span 0.43 eV, or 30% of their mean size.", "parts_in_r²SCAN_eV": {"initial_state": -0.76, "screening": -0.68}, "alignment_and_images_included_in_r²SCAN_eV": -0.39, "reference_sites_in_r²SCAN": [{"neighbours": "7 O at 2.05 to 2.27 Å", "Bader_charge_e": 2.66}]}], "structure_in_r²SCAN": {"shape": "One Sr lies on a 7-fold site of Zr, with 6 O at 2.30 to 2.56 Å. A 3-fold site of O is empty, 1.81 Å from the Sr. The empty site of O is of kind 2 of 2, which has 3 Zr at 2.05 to 2.16 Å in the perfect crystal.", "largest_force_eV_per_Å": 0.03, "triplet_above_the_closed_shell_at_this_structure_and_k_point_eV": 0.42, "nearest_and_most_shifted_atoms": {"columns": "atom, x, y and z (Å from the defect's middle), Bader charge (e), and initial-state shift (eV; O 1s, Sr 3d and Zr 3d) from its own site in the perfect crystal, or for one of the defect's own atoms from its reference", "rows": ["Sr1 0.769 -0.449 0.173 +1.52 +0.43", "Zr2 -1.966 1.921 0.457 +2.02 -0.76", "Zr3 -1.550 -0.196 -2.141 +2.19 -1.01", "O4 -0.257 -2.381 0.871 -1.29 -0.93", "O5 1.793 1.004 1.682 -1.35 -0.70", "O6 0.132 -1.305 -1.980 -1.30 -0.76", "O7 2.190 1.055 -1.147 -1.34 -0.58", "O8 2.169 -1.758 1.864 -1.35 -0.73", "O9 2.623 -1.808 -0.962 -1.35 -0.77", "O10 -3.140 0.941 -1.126 -1.39 -0.21", "O11 -1.105 1.193 2.309 -1.33 -0.13", "O12 -0.179 2.969 0.740 -1.33 -0.22", "O13 -0.356 1.356 -2.757 -1.33 -0.17", "O14 -2.642 -1.807 -0.885 -1.38 -0.30", "O15 -3.519 0.851 1.517 -1.37 -0.22", "Zr16 3.247 1.986 0.541 +2.65 -0.38"]}, "references": {"Sr_Zr(-2)": "One Sr lies on a 7-fold site of Zr, with 7 O at 2.28 to 2.47 Å."}, "primitive_cell_Å": ["5.1534 0.0000 -0.0098", "0.0000 5.2249 0.0000", "-0.8617 0.0000 5.2606"], "supercell_matrix": [[-1, -2, -1], [1, -2, 1], [-2, 1, 1]], "nearest_image_Å": 12.5}, "run_times": ["r²SCAN relaxation in VASP, with core levels and a triplet's single point, 2 runs (143 to 144 atoms): 2,032 to 2,637 s each on 16 vCPUs (AMD EPYC).", "r²SCAN relaxation of the perfect cell in VASP, with core levels and Bader charges (144 atoms): 405 s on 16 vCPUs (AMD EPYC).", "r²SCAN single point in VASP, and its Bader charges in critic2, 3 runs (143 to 144 atoms): 224 to 312 s each on 16 vCPUs (AMD EPYC, Intel Xeon).", "r²SCAN single points without a core hole and with each, in VASP, from a semilocal warm-up, 4 runs (143 to 144 atoms): 569 to 1,353 s each on 16 vCPUs (AMD EPYC, Intel Xeon).", "HSE06 single point without a core hole, in VASP, from a semilocal warm-up, 3 runs (143 to 144 atoms): 976 to 1,351 s each on 16 vCPUs (AMD EPYC, Intel Xeon).", "HSE06 single point with a core hole, in VASP, from a semilocal warm-up, 7 runs (143 to 144 atoms): 998 to 1,271 s each on 16 vCPUs (AMD EPYC, Intel Xeon).", "PBEsol single points without a core hole and with each, in VASP, from a semilocal warm-up, 4 runs (143 to 144 atoms): 239 to 524 s each on 16 vCPUs (AMD EPYC).", "PBEsol single point without a core hole, in VASP, from a semilocal warm-up (144 atoms): 140 s on 16 vCPUs (AMD EPYC)."]}